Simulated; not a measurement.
{"formula": "Cs2Ni2PtSe4", "space_group": "Fmmm", "property": "Bader charges", "method": {"name": "r²SCAN+rVV10, with Bader's analysis of the density", "program": "our DFT code", "known_error": "In our tests on over 100 crystals, our DFT code's and VASP's mean charges of an element differed by 0.01 e in the median, and by about 0.3 e at most, in perchlorates, where our DFT code's match a calculation with all the electrons."}, "notes": ["A Bader charge is not an oxidation state: in a salt it's usually smaller, and in an alloy it also counts how the atoms share the space.", "Our own script averages the atoms' charges, and gives any maximum of the density on a bond between two like atoms of a non-metal or metalloid to those atoms.", "The values leave out spin–orbit coupling."], "caution": "The crystal's structure or ground state is in some doubt; see the notes after the results.", "structure": {"cell": {"a": 6.149, "b": 11.07, "c": 14.02}, "sites": [["Cs", "8i", 0, 0, 0.3436], ["Ni", "8e", 0.25, 0.25, 0], ["Pt", "4a", 0, 0, 0], ["Se", "16m", 0, 0.174, 0.1098]], "relaxed_in": "r²SCAN+rVV10", "starting_structure": "a calculated one from the Open Quantum Materials Database"}, "values": {"mean_charges_e": {"Cs": 0.78, "Ni": 0.36, "Pt": -0.14, "Se": -0.54}, "mean_basin_volumes_Å3": {"Cs": 35.3, "Ni": 14.4, "Pt": 23.1, "Se": 29.0}}, "ground_state": {"method": "r²SCAN+rVV10", "program": "our DFT code", "energy_above_hull_meV_per_atom": 1, "magnetic_order": "none"}, "notes_on_the_results": {"notes": ["The remaining notes are on the crystal's structure and ground state.", "At its size, the gap in r²SCAN+rVV10 is typically 20 to 40% too narrow, by our tests, and can be under half the real one."]}, "run_times": {"this_property": ["Our DFT code, r²SCAN+rVV10 single point with Bader charges (9 atoms, 192 k-points): 70 s on 4 vCPUs (Intel Xeon)."]}}